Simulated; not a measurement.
{"formula": "Cs2Ac2PaSe6", "space_group": "C2/m", "property": "orbital make-up of the electronic states", "method": {"name": "r²SCAN+rVV10, with Löwdin's projections of the states", "program": "our DFT code", "known_error": "In our tests on 61 crystals, our DFT code and VASP agreed within 0.05 eV on a centre and 1 point on a share nine times in ten, but another choice of orbitals often changes a share by 10 to 60% of itself, and typically moves a centre by 0.1 eV, or by 0.3 for an early metal's d and 0.7 for a metal's p."}, "notes": ["Our DFT code projects the states on free atoms' orbitals, made orthogonal by Löwdin's method, and our own script averages over energy, so counts and shares are approximate.", "A shell's centre is the mean energy of the middle 80% of its filled states, over all its element's atoms, and its marks are the means around their 10% and 90% points. Its count includes its share of the bonds, so a formally empty shell has one too.", "Energies are from the valence-band top, and states are counted down to −12 eV, or −17 for Cs 5p, Ac 6d, Pa 6d and Se 4p. A shell may have gaps between its marks, so its centre is a mean and needn't be a level. Weight in a distant band can pull a mark far out, and the centre too.", "In reality the 5f states of Pa are much changed by spin–orbit coupling and by correlation, which are left out, so their figures are only a rough guide.", "The shares of the highest filled and the lowest empty state are means over any states that are degenerate with them. Those within 0.3 eV can differ, since a flatter band nearby can outweigh that state.", "The rest of the states lies in shells that aren't named, such as most elements' outer s, or in no orbital, as between the atoms. Most metals' empty p shells aren't projected on, so their neighbours' counts and shares take in part of that weight.", "The empty d shell of Cs isn't projected on, so the other atoms' shares take in part of that weight.", "The d shells of Ac and Pa are wide enough to take in part of the neighbours' states, so their weight in the filled states can be too high.", "The f shell of Ac is empty in the free atom, so its count is mixed in from other states, and its weight in the filled states depends much on the projection.", "These states are calculated without spin–orbit coupling, which would split Cs 5p and Se 4p.", "The remaining notes are on the crystal's structure and ground state.", "Few compounds of Pa have been made, so a missing competing phase is likelier than usual.", "A partly filled 5f shell has several states in r²SCAN, and a calculation can end in one that is up to 0.1 eV per atom above the lowest, with another gap and another ranking of the magnetic orders.", "r²SCAN puts the filled 5f levels of protactinium too high and the empty ones too low, so the real gap may be much wider than r²SCAN's.", "With spin–orbit coupling a gap in r²SCAN+rVV10 is usually too narrow, so it needn't be nearer the real one than the gap without.", "r²SCAN+rVV10 can choose the wrong magnetic order, or give one to a crystal that really has none."], "caution": "The crystal's structure or ground state is in some doubt; see the notes after the results.", "structure": {"cell": {"a": 7.766, "b": 13.306, "c": 8.828, "beta": 107.32}, "sites": [["Cs", "4g", 0, 0.1715, 0], ["Ac", "4h", 0, 0.3343, 0.5], ["Pa", "2c", 0, 0, 0.5], ["Se", "4i", 0.2434, 0, 0.3094], ["Se", "8j", 0.2204, 0.1566, 0.6903]], "relaxed_in": "r²SCAN+rVV10", "starting_structure": "a calculated one from the Alexandria database"}, "values": {"filled_shells": {"Cs 5p": {"electrons_per_atom": 6.0, "centre_eV": -9.44, "lower_mark_eV": -9.7, "upper_mark_eV": -9.3}, "Ac 6d": {"electrons_per_atom": 1.7, "centre_eV": null, "lower_mark_eV": null, "upper_mark_eV": -2.4}, "Ac 5f": {"electrons_per_atom": 0.4, "centre_eV": -2.57, "lower_mark_eV": -3.8, "upper_mark_eV": -2.0}, "Pa 6d": {"electrons_per_atom": 2.4, "centre_eV": null, "lower_mark_eV": null, "upper_mark_eV": -2.8}, "Pa 5f": {"electrons_per_atom": 1.8, "centre_eV": -0.99, "lower_mark_eV": -2.6, "upper_mark_eV": 0.0}, "Se 4p": {"electrons_per_atom": 4.7, "centre_eV": -2.8, "lower_mark_eV": -3.8, "upper_mark_eV": -2.0}}, "shares_within_0.3_eV_of_the_valence_band_top_percent": {"Pa 5f": 97, "Ac 6d": 1}, "shares_within_0.3_eV_of_the_conduction_band_bottom_percent": {"Pa 5f": 67, "Ac 6d": 16, "Se 4p": 7, "Pa 6d": 3, "Ac 5f": 2, "the rest": 6}, "shares_of_the_highest_filled_state_percent": {"Pa 5f": 99}, "shares_of_the_lowest_empty_state_percent": {"Pa 5f": 71, "Ac 6d": 21, "Se 4p": 3, "Ac 5f": 1, "the rest": 4}, "other_spins_edge_below_the_valence_band_top_eV": 1.79, "other_spins_edge_above_the_conduction_band_bottom_eV": 0.14, "top_and_bottom_have_opposite_spins": false}, "ground_state": {"method": "r²SCAN+rVV10", "program": "our DFT code", "energy_above_hull_meV_per_atom": 43, "magnetic_order": "ferromagnetic", "kind_of_order_is_decided_in_this_method": false}, "notes_on_the_results": {"notes": ["Part of Ac 6d lies far down, among the s bands, which pull its lower mark down to −12.9 eV, and can pull its centre too, which comes out at −4.35 eV, so neither is given as a value.", "Part of Pa 6d lies far down, among the s bands, which pull its lower mark down to −12.9 eV, and can pull its centre too, which comes out at −4.55 eV, so neither is given as a value.", "The highest energy at which Cs 5p holds most of the states is −9.30 eV, and the next band begins 5.00 eV above that.", "The remaining notes are on the crystal's structure and ground state.", "The ground state's moments on protactinium are the spins alone, without the orbital moments that spin–orbit coupling brings. The real moments on protactinium, and their order, may be quite different, or they may vanish.", "The magnetic order is undecided, since the lowest states are too close to rank with confidence. The spins lie 7.7 Å or more apart and hardly couple, so they would be paramagnetic at all but the lowest temperatures."]}, "run_times": {"this_property": ["Our DFT code, r²SCAN+rVV10 single point with density of states (11 atoms, 100 k-points, 567-point k-mesh for the density of states, spin-polarised): 3.6 min on 16 vCPUs (Intel Xeon)."]}}